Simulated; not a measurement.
{"material": "amorphous P₀.₆Sc₀.₄O₂.₁ on GaN", "family": "amorphous insulators on GaN and silicon carbide", "design": {"channel": "GaN", "host": "P", "guest": "Sc", "share": 0.4, "nitrogen": 0}, "what": "one periodic stack of amorphous P₀.₆Sc₀.₄O₂.₁ and GaN(0001), with two interfaces", "formula": "Ga120Sc15H18N120O89P23", "method": "Quenched from the melt with the learned potential PET-MAD, and partly relaxed in r²SCAN with the channel's inner planes held. The barriers use this stack's line-up, HSE06 edges for the channel, and dielectric-dependent PBE0 edges for the vibrating glass. The channel is two mirrored halves, whose backs are capped with hydrogen and face each other across a gap.", "check_against_measurements": {"summary": "Barriers for holes were compared with 18 photoemission values from three groups, mostly of simple oxides on GaN. A change of insulator within one group's values was 0.63 eV off, against 1.03 eV for predicting no change, but among the metal oxides alone it was hardly better than predicting no change. Barriers for electrons failed the same check (1.6 eV off, no better than no change), and oxynitrides, the interface's own dipole and the other properties are unchecked.", "properties": {"barrier for holes": {"bar": "missed, with an error in a change of 0.63 eV, where 0.5 was allowed and predicting no change gives 1.03", "least_change_taken_as_resolved": "0.65 eV"}}, "failed": {"barrier for electrons": "an error in a change of 1.63 eV, against a bar of 0.50 and 1.60 for predicting no change"}}, "known_limit": "Against 12 measured cases on GaN and SiC, ten of this method's conduction edges were within about 0.8 eV, as often high as low. MgO's was about 3 eV too low, and that of an oxide of Al and Ti 1.5 eV too high. So a change in the barrier for electrons between insulators was no better than predicting none.", "caveats": ["By our own rule, a cell is partly crystallised if its cations' strongest Bragg peak is over half a perfect crystal's. Glassy ones have 0.15 to 0.4 of it, and some lie between.", "The hybrid's gaps of these glasses can miss those of real films by about 2 eV either way. Silica's is 9.9 eV against a measured 8.9 (Afanas'ev and Stesmans, 2000), and MgO's barriers on GaN are 2.3 eV for holes and 0.1 for electrons, against a measured 1.2 and 2.8 (Supardan and colleagues, 2019)."], "quench_ps": 13.8, "partly_crystallised": false, "strongest_bragg_peak_of_the_cations": 0.239, "barriers_ev": {"electrons": 3.946, "holes": 1.53}, "r2scan_gap_at_one_k_point_ev": 1.677, "largest_force_left_ev_angstrom": 0.041, "structure_from_learned_potential": {"lattice_angstrom": [[9.567, 5.524, 0.0], [-9.567, 5.524, 0.0], [0.0, 0.0, 47.321]], "sites_fractional": [["Ga", 0.999, 0.5058, 0.591], ["Ga", 0.1696, 0.8407, 0.5929], ["Ga", 0.0009, 0.9993, 0.5938], ["Ga", 0.1628, 0.3374, 0.5936], ["Ga", 0.3364, 0.6704, 0.5913], ["Ga", 0.3423, 0.1723, 0.5973], ["Ga", 0.5004, 0.5048, 0.5937], ["Ga", 0.6639, 0.8345, 0.5926], ["Ga", 0.501, 0.0024, 0.594], ["Ga", 0.6695, 0.3365, 0.5899], ["Ga", 0.8312, 0.6681, 0.5897], ["Ga", 0.8354, 0.1673, 0.5923], ["N", 0.1695, 0.6723, 0.5802], ["N", 0.3353, 0.0068, 0.5796], ["N", 0.1701, 0.1705, 0.5824], ["N", 0.3318, 0.4987, 0.5795], ["N", 0.501, 0.8371, 0.5784], ["N", 0.5013, 0.3391, 0.5801], ["N", 0.664, 0.6685, 0.5788], ["N", 0.8337, 0.9981, 0.5799], ["N", 0.67, 0.1689, 0.5794], ["N", 0.8337, 0.5029, 0.5766], ["N", 0.0006, 0.8343, 0.5789], ["N", 0.9985, 0.3378, 0.5787], ["Ga", 0.1673, 0.668, 0.5381], ["Ga", 0.3342, 0.0017, 0.5387], ["Ga", 0.1681, 0.1673, 0.5396], ["Ga", 0.3331, 0.4992, 0.5382], ["Ga", 0.5005, 0.8345, 0.5378], ["Ga", 0.499, 0.3338, 0.5384], ["Ga", 0.6655, 0.6666, 0.5377], ["Ga", 0.8334, 0.9991, 0.5383], ["Ga", 0.6669, 0.1661, 0.538], ["Ga", 0.8334, 0.5002, 0.5366], ["Ga", 0.0007, 0.8339, 0.5378], ["Ga", 0.9998, 0.3338, 0.5378], ["N", 0.0, 0.5, 0.5245], ["N", 0.1667, 0.8333, 0.5245], ["N", 0.0, 0.0, 0.5245], ["N", 0.1667, 0.3333, 0.5245], ["N", 0.3333, 0.6667, 0.5245], ["N", 0.3333, 0.1667, 0.5245], ["N", 0.5, 0.5, 0.5245], ["N", 0.6667, 0.8333, 0.5245], ["N", 0.5, 0.0, 0.5245], ["N", 0.6667, 0.3333, 0.5245], ["N", 0.8333, 0.6667, 0.5245], ["N", 0.8333, 0.1667, 0.5245], ["Ga", 0.0, 0.5, 0.4832], ["Ga", 0.1667, 0.8333, 0.4832], ["Ga", 0.0, 0.0, 0.4832], ["Ga", 0.1667, 0.3333, 0.4832], ["Ga", 0.3333, 0.6667, 0.4832], ["Ga", 0.3333, 0.1667, 0.4832], ["Ga", 0.5, 0.5, 0.4832], ["Ga", 0.6667, 0.8333, 0.4832], ["Ga", 0.5, 0.0, 0.4832], ["Ga", 0.6667, 0.3333, 0.4832], ["Ga", 0.8333, 0.6667, 0.4832], ["Ga", 0.8333, 0.1667, 0.4832], ["N", 0.1667, 0.6667, 0.4696], ["N", 0.3333, 1.0, 0.4696], ["N", 0.1667, 0.1667, 0.4696], ["N", 0.3333, 0.5, 0.4696], ["N", 0.5, 0.8333, 0.4696], ["N", 0.5, 0.3333, 0.4696], ["N", 0.6667, 0.6667, 0.4696], ["N", 0.8333, 1.0, 0.4696], ["N", 0.6667, 0.1667, 0.4696], ["N", 0.8333, 0.5, 0.4696], ["N", 0.0, 0.8333, 0.4696], ["N", 1.0, 0.3333, 0.4696], ["Ga", 0.1667, 0.6667, 0.4283], ["Ga", 0.3333, 1.0, 0.4283], ["Ga", 0.1667, 0.1667, 0.4283], ["Ga", 0.3333, 0.5, 0.4283], ["Ga", 0.5, 0.8333, 0.4283], ["Ga", 0.5, 0.3333, 0.4283], ["Ga", 0.6667, 0.6667, 0.4283], ["Ga", 0.8333, 1.0, 0.4283], ["Ga", 0.6667, 0.1667, 0.4283], ["Ga", 0.8333, 0.5, 0.4283], ["Ga", 0.0, 0.8333, 0.4283], ["Ga", 1.0, 0.3333, 0.4283], ["N", 0.0, 0.5, 0.4147], ["N", 0.1667, 0.8333, 0.4147], ["N", 0.0, 0.0, 0.4147], ["N", 0.1667, 0.3333, 0.4147], ["N", 0.3333, 0.6667, 0.4147], ["N", 0.3333, 0.1667, 0.4147], ["N", 0.5, 0.5, 0.4147], ["N", 0.6667, 0.8333, 0.4147], ["N", 0.5, 0.0, 0.4147], ["N", 0.6667, 0.3333, 0.4147], ["N", 0.8333, 0.6667, 0.4147], ["N", 0.8333, 0.1667, 0.4147], ["Ga", 0.0, 0.5, 0.3734], ["Ga", 0.1667, 0.8333, 0.3734], ["Ga", 0.0, 0.0, 0.3734], ["Ga", 0.1667, 0.3333, 0.3734], ["Ga", 0.3333, 0.6667, 0.3734], ["Ga", 0.3333, 0.1667, 0.3734], ["Ga", 0.5, 0.5, 0.3734], ["Ga", 0.6667, 0.8333, 0.3734], ["Ga", 0.5, 0.0, 0.3734], ["Ga", 0.6667, 0.3333, 0.3734], ["Ga", 0.8333, 0.6667, 0.3734], ["Ga", 0.8333, 0.1667, 0.3734], ["N", 0.1667, 0.6667, 0.3599], ["N", 0.3333, 1.0, 0.3599], ["N", 0.1667, 0.1667, 0.3599], ["N", 0.3333, 0.5, 0.3599], ["N", 0.5, 0.8333, 0.3599], ["N", 0.5, 0.3333, 0.3599], ["N", 0.6667, 0.6667, 0.3599], ["N", 0.8333, 1.0, 0.3599], ["N", 0.6667, 0.1667, 0.3599], ["N", 0.8333, 0.5, 0.3599], ["N", 0.0, 0.8333, 0.3599], ["N", 1.0, 0.3333, 0.3599], ["H", 0.3333, 1.0, 0.3383], ["H", 0.1667, 0.1667, 0.3383], ["H", 0.3333, 0.5, 0.3383], ["H", 0.5, 0.8333, 0.3383], ["H", 0.6667, 0.6667, 0.3383], ["H", 0.6667, 0.1667, 0.3383], ["H", 0.8333, 0.5, 0.3383], ["H", 0.0, 0.8333, 0.3383], ["H", 1.0, 0.3333, 0.3383], ["Ga", 0.9974, 0.498, 0.9981], ["Ga", 0.1614, 0.8314, 0.9998], ["Ga", 0.9921, 0.9895, 0.0011], ["Ga", 0.1659, 0.3421, 0.0004], ["Ga", 0.3183, 0.6419, 0.9981], ["Ga", 0.3319, 0.1645, 0.9985], ["Ga", 0.4977, 0.4929, 0.0042], ["Ga", 0.6603, 0.8289, 0.9994], ["Ga", 0.4942, 0.9928, 0.0012], ["Ga", 0.6637, 0.3236, 0.0016], ["Ga", 0.8228, 0.6522, 0.9995], ["Ga", 0.8296, 0.1614, 0.0038], ["N", 0.1656, 0.6656, 0.0121], ["N", 0.3292, 0.9968, 0.0132], ["N", 0.1605, 0.1654, 0.0112], ["N", 0.3351, 0.4947, 0.0163], ["N", 0.4878, 0.8198, 0.0115], ["N", 0.4993, 0.3265, 0.0144], ["N", 0.6657, 0.6656, 0.0132], ["N", 0.8274, 0.9923, 0.0139], ["N", 0.6603, 0.1571, 0.0158], ["N", 0.8272, 0.4925, 0.0139], ["N", 0.9909, 0.8206, 0.0138], ["N", 0.9947, 0.3316, 0.0138], ["Ga", 0.167, 0.6669, 0.054], ["Ga", 0.3329, 0.9999, 0.0546], ["Ga", 0.1665, 0.1672, 0.054], ["Ga", 0.3334, 0.5002, 0.0563], ["Ga", 0.4979, 0.8308, 0.054], ["Ga", 0.5, 0.3316, 0.0554], ["Ga", 0.6679, 0.6675, 0.055], ["Ga", 0.8325, 0.9985, 0.0553], ["Ga", 0.6656, 0.1658, 0.0561], ["Ga", 0.833, 0.4994, 0.0548], ["Ga", 0.9989, 0.8308, 0.055], ["Ga", 0.9998, 0.3342, 0.0551], ["N", 0.0, 0.5, 0.0684], ["N", 0.1667, 0.8333, 0.0684], ["N", 0.0, 0.0, 0.0684], ["N", 0.1667, 0.3333, 0.0684], ["N", 0.3333, 0.6667, 0.0684], ["N", 0.3333, 0.1667, 0.0684], ["N", 0.5, 0.5, 0.0684], ["N", 0.6667, 0.8333, 0.0684], ["N", 0.5, 0.0, 0.0684], ["N", 0.6667, 0.3333, 0.0684], ["N", 0.8333, 0.6667, 0.0684], ["N", 0.8333, 0.1667, 0.0684], ["Ga", 0.0, 0.5, 0.1098], ["Ga", 0.1667, 0.8333, 0.1098], ["Ga", 0.0, 0.0, 0.1098], ["Ga", 0.1667, 0.3333, 0.1098], ["Ga", 0.3333, 0.6667, 0.1098], ["Ga", 0.3333, 0.1667, 0.1098], ["Ga", 0.5, 0.5, 0.1098], ["Ga", 0.6667, 0.8333, 0.1098], ["Ga", 0.5, 0.0, 0.1098], ["Ga", 0.6667, 0.3333, 0.1098], ["Ga", 0.8333, 0.6667, 0.1098], ["Ga", 0.8333, 0.1667, 0.1098], ["N", 0.1667, 0.6667, 0.1233], ["N", 0.3333, 1.0, 0.1233], ["N", 0.1667, 0.1667, 0.1233], ["N", 0.3333, 0.5, 0.1233], ["N", 0.5, 0.8333, 0.1233], ["N", 0.5, 0.3333, 0.1233], ["N", 0.6667, 0.6667, 0.1233], ["N", 0.8333, 1.0, 0.1233], ["N", 0.6667, 0.1667, 0.1233], ["N", 0.8333, 0.5, 0.1233], ["N", 0.0, 0.8333, 0.1233], ["N", 1.0, 0.3333, 0.1233], ["Ga", 0.1667, 0.6667, 0.1647], ["Ga", 0.3333, 1.0, 0.1647], ["Ga", 0.1667, 0.1667, 0.1647], ["Ga", 0.3333, 0.5, 0.1647], ["Ga", 0.5, 0.8333, 0.1647], ["Ga", 0.5, 0.3333, 0.1647], ["Ga", 0.6667, 0.6667, 0.1647], ["Ga", 0.8333, 1.0, 0.1647], ["Ga", 0.6667, 0.1667, 0.1647], ["Ga", 0.8333, 0.5, 0.1647], ["Ga", 0.0, 0.8333, 0.1647], ["Ga", 1.0, 0.3333, 0.1647], ["N", 0.0, 0.5, 0.1782], ["N", 0.1667, 0.8333, 0.1782], ["N", 0.0, 0.0, 0.1782], ["N", 0.1667, 0.3333, 0.1782], ["N", 0.3333, 0.6667, 0.1782], ["N", 0.3333, 0.1667, 0.1782], ["N", 0.5, 0.5, 0.1782], ["N", 0.6667, 0.8333, 0.1782], ["N", 0.5, 0.0, 0.1782], ["N", 0.6667, 0.3333, 0.1782], ["N", 0.8333, 0.6667, 0.1782], ["N", 0.8333, 0.1667, 0.1782], ["Ga", 0.0, 0.5, 0.2195], ["Ga", 0.1667, 0.8333, 0.2195], ["Ga", 0.0, 0.0, 0.2195], ["Ga", 0.1667, 0.3333, 0.2195], ["Ga", 0.3333, 0.6667, 0.2195], ["Ga", 0.3333, 0.1667, 0.2195], ["Ga", 0.5, 0.5, 0.2195], ["Ga", 0.6667, 0.8333, 0.2195], ["Ga", 0.5, 0.0, 0.2195], ["Ga", 0.6667, 0.3333, 0.2195], ["Ga", 0.8333, 0.6667, 0.2195], ["Ga", 0.8333, 0.1667, 0.2195], ["N", 0.1667, 0.6667, 0.2331], ["N", 0.3333, 1.0, 0.2331], ["N", 0.1667, 0.1667, 0.2331], ["N", 0.3333, 0.5, 0.2331], ["N", 0.5, 0.8333, 0.2331], ["N", 0.5, 0.3333, 0.2331], ["N", 0.6667, 0.6667, 0.2331], ["N", 0.8333, 1.0, 0.2331], ["N", 0.6667, 0.1667, 0.2331], ["N", 0.8333, 0.5, 0.2331], ["N", 0.0, 0.8333, 0.2331], ["N", 1.0, 0.3333, 0.2331], ["H", 0.3333, 1.0, 0.2546], ["H", 0.1667, 0.1667, 0.2546], ["H", 0.3333, 0.5, 0.2546], ["H", 0.5, 0.8333, 0.2546], ["H", 0.6667, 0.6667, 0.2546], ["H", 0.6667, 0.1667, 0.2546], ["H", 0.8333, 0.5, 0.2546], ["H", 0.0, 0.8333, 0.2546], ["H", 1.0, 0.3333, 0.2546], ["P", 0.594, 0.5194, 0.9434], ["P", 0.1675, 0.0298, 0.8573], ["O", 0.1525, 0.0963, 0.8292], ["O", 0.1777, 0.8803, 0.6317], ["O", 0.5958, 0.4486, 0.8357], ["O", 0.8567, 0.1625, 0.7058], ["O", 0.7717, 0.1876, 0.8727], ["O", 0.8777, 0.4807, 0.725], ["O", 0.6575, 0.8358, 0.96], ["O", 0.3012, 0.011, 0.8547], ["P", 0.8227, 0.0962, 0.8543], ["Sc", 0.9106, 0.5709, 0.9287], ["O", 0.8257, 0.6075, 0.863], ["Sc", 0.3523, 0.2189, 0.9232], ["O", 0.5992, 0.4567, 0.7491], ["O", 0.3522, 0.0015, 0.7053], ["Sc", 0.5249, 0.7751, 0.8656], ["O", 0.7382, 0.5723, 0.958], ["O", 0.8072, 0.499, 0.6718], ["O", 0.8054, 0.1515, 0.9647], ["O", 0.0407, 0.1962, 0.6712], ["P", 0.3123, 0.2158, 0.768], ["O", 0.5843, 0.8409, 0.9086], ["O", 0.632, 0.6711, 0.8593], ["O", 0.3047, 0.6207, 0.7795], ["O", 0.7039, 0.377, 0.6288], ["O", 0.6611, 0.1335, 0.7873], ["Sc", 0.3945, 0.0171, 0.6609], ["O", 0.8767, 0.172, 0.827], ["O", 0.4081, 0.6815, 0.9456], ["O", 0.538, 0.0221, 0.962], ["P", 0.4947, 0.6715, 0.6426], ["O", 0.9293, 0.3423, 0.6645], ["O", 0.2897, 0.3221, 0.7526], ["O", 0.696, 0.9538, 0.8464], ["O", 0.4905, 0.8566, 0.7148], ["O", 0.0051, 0.9688, 0.6323], ["P", 0.3724, 0.9762, 0.881], ["O", 0.1871, 0.0249, 0.671], ["O", 0.3301, 0.1143, 0.7488], ["O", 0.4148, 0.0916, 0.902], ["Sc", 0.2751, 0.4851, 0.7362], ["O", 0.6884, 0.1497, 0.9209], ["O", 0.8808, 0.1542, 0.6296], ["O", 0.9183, 0.9755, 0.8019], ["O", 0.0766, 0.8743, 0.803], ["Sc", 0.4406, 0.9871, 0.737], ["O", 0.2808, 0.8227, 0.7634], ["O", 0.1919, 0.4762, 0.9716], ["P", 0.1913, 0.6772, 0.8866], ["O", 0.1295, 0.6726, 0.8059], ["O", 0.8062, 0.6339, 0.6284], ["O", 0.5061, 0.0065, 0.6311], ["Sc", 0.172, 0.003, 0.7157], ["O", 0.9716, 0.5394, 0.6289], ["O", 0.9524, 0.2684, 0.9124], ["O", 0.1039, 0.34, 0.7163], ["O", 0.0395, 0.0862, 0.7165], ["Sc", 0.7729, 0.2855, 0.6945], ["P", 0.0501, 0.9018, 0.9445], ["P", 0.8181, 0.26, 0.9023], ["O", 0.2323, 0.3319, 0.9194], ["O", 0.9229, 0.0787, 0.8734], ["P", 0.0074, 0.1936, 0.7049], ["O", 0.4808, 0.4886, 0.9654], ["O", 0.1029, 0.6527, 0.8612], ["O", 0.0824, 0.565, 0.7577], ["P", 0.5787, 0.5226, 0.7222], ["O", 0.9485, 0.9223, 0.9641], ["O", 0.601, 0.6434, 0.9253], ["Sc", 0.0628, 0.1626, 0.9051], ["O", 0.8439, 0.5197, 0.778], ["O", 0.2514, 0.8388, 0.8959], ["O", 0.354, 0.1867, 0.9613], ["O", 0.9685, 0.7759, 0.9256], ["O", 0.0443, 0.8861, 0.8607], ["O", 0.473, 0.9405, 0.8683], ["P", 0.5609, 0.759, 0.9352], ["P", 0.7033, 0.5968, 0.8454], ["O", 0.3623, 0.6572, 0.6294], ["O", 0.3969, 0.2021, 0.6349], ["Sc", 0.9879, 0.7117, 0.8331], ["P", 0.7467, 0.1709, 0.7603], ["P", 0.454, 0.6819, 0.7986], ["O", 0.5527, 0.4008, 0.9231], ["O", 0.4994, 0.5339, 0.6353], ["P", 0.1991, 0.6861, 0.7783], ["O", 0.204, 0.1435, 0.8791], ["O", 0.5877, 0.2066, 0.6769], ["P", 0.0647, 0.0032, 0.8021], ["O", 0.158, 0.8839, 0.9621], ["O", 0.1511, 0.1117, 0.779], ["O", 0.658, 0.1705, 0.7351], ["O", 0.1253, 0.3616, 0.6315], ["O", 0.6294, 0.7962, 0.6312], ["O", 0.4186, 0.2744, 0.7914], ["O", 0.5216, 0.4162, 0.6976], ["Sc", 0.9041, 0.6747, 0.7039], ["O", 0.4745, 0.5724, 0.7282], ["O", 0.9796, 0.7879, 0.6679], ["O", 0.7818, 0.6671, 0.8168], ["Sc", 0.5429, 0.3422, 0.6605], ["P", 0.0814, 0.9139, 0.6509], ["Sc", 0.7457, 0.9991, 0.7995], ["P", 0.8325, 0.5188, 0.6398], ["Sc", 0.6069, 0.4732, 0.792], ["O", 0.2773, 0.6221, 0.7073], ["P", 0.992, 0.2682, 0.6487], ["O", 0.6766, 0.2866, 0.9627], ["O", 0.3426, 0.8118, 0.6709], ["O", 0.0474, 0.8158, 0.726], ["Sc", 0.23, 0.5048, 0.9303], ["O", 0.3125, 0.6467, 0.8858], ["O", 0.5595, 0.8262, 0.7878], ["P", 0.6749, 0.1524, 0.9539], ["O", 0.8195, 0.395, 0.9032], ["O", 0.4138, 0.6892, 0.8288], ["O", 0.4861, 0.691, 0.6751], ["O", 0.808, 0.075, 0.7597], ["P", 0.9127, 0.478, 0.7562], ["O", 0.7199, 0.6487, 0.7138], ["O", 0.8841, 0.3247, 0.7619], ["O", 0.1082, 0.5939, 0.9131], ["P", 0.3936, 0.7504, 0.6929], ["O", 0.4944, 0.5733, 0.7924], ["O", 0.1229, 0.038, 0.927], ["O", 0.9717, 0.5423, 0.963]]}, "structure_after_r2scan": {"lattice_angstrom": [[9.567, 5.524, 0.0], [-9.567, 5.524, 0.0], [0.0, 0.0, 47.321]], "sites_fractional": [["Ga", 0.0004, 0.5066, 0.591], ["Ga", 0.171, 0.8412, 0.5928], ["Ga", 0.0029, 0.0002, 0.5942], ["Ga", 0.1646, 0.3382, 0.5935], ["Ga", 0.3379, 0.6709, 0.5914], ["Ga", 0.3443, 0.173, 0.5976], ["Ga", 0.5015, 0.5053, 0.5938], ["Ga", 0.6652, 0.835, 0.5926], ["Ga", 0.502, 0.0025, 0.5941], ["Ga", 0.6707, 0.3371, 0.5901], ["Ga", 0.8321, 0.6685, 0.5898], ["Ga", 0.8374, 0.1679, 0.5926], ["N", 0.171, 0.6728, 0.5801], ["N", 0.3368, 0.0074, 0.5796], ["N", 0.1715, 0.1712, 0.5823], ["N", 0.3333, 0.4996, 0.5794], ["N", 0.5023, 0.8374, 0.5783], ["N", 0.5031, 0.3401, 0.5802], ["N", 0.6651, 0.6689, 0.5787], ["N", 0.8355, 0.9989, 0.5801], ["N", 0.6718, 0.1697, 0.5796], ["N", 0.835, 0.5037, 0.5766], ["N", 0.0016, 0.8348, 0.579], ["N", 0.9998, 0.3386, 0.5788], ["Ga", 0.1676, 0.6681, 0.5382], ["Ga", 0.3345, 0.002, 0.5388], ["Ga", 0.1684, 0.1674, 0.5397], ["Ga", 0.3333, 0.4994, 0.5382], ["Ga", 0.5006, 0.8346, 0.5379], ["Ga", 0.4992, 0.3339, 0.5386], ["Ga", 0.6656, 0.6666, 0.5378], ["Ga", 0.8336, 0.9992, 0.5385], ["Ga", 0.6672, 0.1662, 0.5383], ["Ga", 0.8335, 0.5002, 0.5366], ["Ga", 0.0007, 0.834, 0.5379], ["Ga", 0.9999, 0.3339, 0.5379], ["N", 0.0, 0.5, 0.5245], ["N", 0.1667, 0.8333, 0.5245], ["N", 0.0, 0.0, 0.5245], ["N", 0.1667, 0.3333, 0.5245], ["N", 0.3333, 0.6667, 0.5245], ["N", 0.3333, 0.1667, 0.5245], ["N", 0.5, 0.5, 0.5245], ["N", 0.6667, 0.8333, 0.5245], ["N", 0.5, 0.0, 0.5245], ["N", 0.6667, 0.3333, 0.5245], ["N", 0.8333, 0.6667, 0.5245], ["N", 0.8333, 0.1667, 0.5245], ["Ga", 0.0, 0.5, 0.4832], ["Ga", 0.1667, 0.8333, 0.4832], ["Ga", 0.0, 0.0, 0.4832], ["Ga", 0.1667, 0.3333, 0.4832], ["Ga", 0.3333, 0.6667, 0.4832], ["Ga", 0.3333, 0.1667, 0.4832], ["Ga", 0.5, 0.5, 0.4832], ["Ga", 0.6667, 0.8333, 0.4832], ["Ga", 0.5, 0.0, 0.4832], ["Ga", 0.6667, 0.3333, 0.4832], ["Ga", 0.8333, 0.6667, 0.4832], ["Ga", 0.8333, 0.1667, 0.4832], ["N", 0.1667, 0.6667, 0.4696], ["N", 0.3333, 1.0, 0.4696], ["N", 0.1667, 0.1667, 0.4696], ["N", 0.3333, 0.5, 0.4696], ["N", 0.5, 0.8333, 0.4696], ["N", 0.5, 0.3333, 0.4696], ["N", 0.6667, 0.6667, 0.4696], ["N", 0.8333, 1.0, 0.4696], ["N", 0.6667, 0.1667, 0.4696], ["N", 0.8333, 0.5, 0.4696], ["N", 0.0, 0.8333, 0.4696], ["N", 1.0, 0.3333, 0.4696], ["Ga", 0.1667, 0.6667, 0.4283], ["Ga", 0.3333, 1.0, 0.4283], ["Ga", 0.1667, 0.1667, 0.4283], ["Ga", 0.3333, 0.5, 0.4283], ["Ga", 0.5, 0.8333, 0.4283], ["Ga", 0.5, 0.3333, 0.4283], ["Ga", 0.6667, 0.6667, 0.4283], ["Ga", 0.8333, 1.0, 0.4283], ["Ga", 0.6667, 0.1667, 0.4283], ["Ga", 0.8333, 0.5, 0.4283], ["Ga", 0.0, 0.8333, 0.4283], ["Ga", 1.0, 0.3333, 0.4283], ["N", 0.0, 0.5, 0.4147], ["N", 0.1667, 0.8333, 0.4147], ["N", 0.0, 0.0, 0.4147], ["N", 0.1667, 0.3333, 0.4147], ["N", 0.3333, 0.6667, 0.4147], ["N", 0.3333, 0.1667, 0.4147], ["N", 0.5, 0.5, 0.4147], ["N", 0.6667, 0.8333, 0.4147], ["N", 0.5, 0.0, 0.4147], ["N", 0.6667, 0.3333, 0.4147], ["N", 0.8333, 0.6667, 0.4147], ["N", 0.8333, 0.1667, 0.4147], ["Ga", 0.0, 0.5, 0.3734], ["Ga", 0.1667, 0.8333, 0.3734], ["Ga", 0.0, 0.0, 0.3734], ["Ga", 0.1667, 0.3333, 0.3734], ["Ga", 0.3333, 0.6667, 0.3734], ["Ga", 0.3333, 0.1667, 0.3734], ["Ga", 0.5, 0.5, 0.3734], ["Ga", 0.6667, 0.8333, 0.3734], ["Ga", 0.5, 0.0, 0.3734], ["Ga", 0.6667, 0.3333, 0.3734], ["Ga", 0.8333, 0.6667, 0.3734], ["Ga", 0.8333, 0.1667, 0.3734], ["N", 0.1667, 0.6667, 0.3599], ["N", 0.3333, 1.0, 0.3599], ["N", 0.1667, 0.1667, 0.3599], ["N", 0.3333, 0.5, 0.3599], ["N", 0.5, 0.8333, 0.3599], ["N", 0.5, 0.3333, 0.3599], ["N", 0.6667, 0.6667, 0.3599], ["N", 0.8333, 1.0, 0.3599], ["N", 0.6667, 0.1667, 0.3599], ["N", 0.8333, 0.5, 0.3599], ["N", 0.0, 0.8333, 0.3599], ["N", 1.0, 0.3333, 0.3599], ["H", 0.3333, 1.0, 0.3383], ["H", 0.1667, 0.1667, 0.3383], ["H", 0.3333, 0.5, 0.3383], ["H", 0.5, 0.8333, 0.3383], ["H", 0.6667, 0.6667, 0.3383], ["H", 0.6667, 0.1667, 0.3383], ["H", 0.8333, 0.5, 0.3383], ["H", 0.0, 0.8333, 0.3383], ["H", 1.0, 0.3333, 0.3383], ["Ga", 0.9992, 0.502, 0.9979], ["Ga", 0.1634, 0.834, 0.9994], ["Ga", 0.9942, 0.9922, 0.0008], ["Ga", 0.1693, 0.3461, 0.9998], ["Ga", 0.3201, 0.6443, 0.9983], ["Ga", 0.334, 0.1671, 0.9978], ["Ga", 0.4999, 0.4953, 0.0038], ["Ga", 0.663, 0.8309, 0.9994], ["Ga", 0.497, 0.9956, 0.0006], ["Ga", 0.6657, 0.326, 0.0016], ["Ga", 0.8251, 0.6546, 0.9987], ["Ga", 0.8322, 0.164, 0.0037], ["N", 0.1677, 0.6685, 0.0123], ["N", 0.332, 0.9995, 0.0129], ["N", 0.1627, 0.1682, 0.011], ["N", 0.3376, 0.4969, 0.0164], ["N", 0.4905, 0.8225, 0.0113], ["N", 0.5014, 0.3291, 0.0143], ["N", 0.6679, 0.6676, 0.0133], ["N", 0.8297, 0.9948, 0.014], ["N", 0.6626, 0.1594, 0.0157], ["N", 0.829, 0.4947, 0.0138], ["N", 0.9929, 0.823, 0.0136], ["N", 0.9978, 0.3351, 0.0135], ["Ga", 0.1672, 0.6674, 0.054], ["Ga", 0.3333, 0.0003, 0.0543], ["Ga", 0.1668, 0.1678, 0.0537], ["Ga", 0.3337, 0.5002, 0.0563], ["Ga", 0.498, 0.8312, 0.0539], ["Ga", 0.5002, 0.332, 0.0552], ["Ga", 0.6681, 0.6677, 0.0548], ["Ga", 0.8328, 0.9988, 0.0552], ["Ga", 0.6656, 0.166, 0.056], ["Ga", 0.8331, 0.4998, 0.0547], ["Ga", 0.9988, 0.8308, 0.0547], ["Ga", 0.0004, 0.3348, 0.0548], ["N", 0.0, 0.5, 0.0684], ["N", 0.1667, 0.8333, 0.0684], ["N", 0.0, 0.0, 0.0684], ["N", 0.1667, 0.3333, 0.0684], ["N", 0.3333, 0.6667, 0.0684], ["N", 0.3333, 0.1667, 0.0684], ["N", 0.5, 0.5, 0.0684], ["N", 0.6667, 0.8333, 0.0684], ["N", 0.5, 0.0, 0.0684], ["N", 0.6667, 0.3333, 0.0684], ["N", 0.8333, 0.6667, 0.0684], ["N", 0.8333, 0.1667, 0.0684], ["Ga", 0.0, 0.5, 0.1098], ["Ga", 0.1667, 0.8333, 0.1098], ["Ga", 0.0, 0.0, 0.1098], ["Ga", 0.1667, 0.3333, 0.1098], ["Ga", 0.3333, 0.6667, 0.1098], ["Ga", 0.3333, 0.1667, 0.1098], ["Ga", 0.5, 0.5, 0.1098], ["Ga", 0.6667, 0.8333, 0.1098], ["Ga", 0.5, 0.0, 0.1098], ["Ga", 0.6667, 0.3333, 0.1098], ["Ga", 0.8333, 0.6667, 0.1098], ["Ga", 0.8333, 0.1667, 0.1098], ["N", 0.1667, 0.6667, 0.1233], ["N", 0.3333, 1.0, 0.1233], ["N", 0.1667, 0.1667, 0.1233], ["N", 0.3333, 0.5, 0.1233], ["N", 0.5, 0.8333, 0.1233], ["N", 0.5, 0.3333, 0.1233], ["N", 0.6667, 0.6667, 0.1233], ["N", 0.8333, 1.0, 0.1233], ["N", 0.6667, 0.1667, 0.1233], ["N", 0.8333, 0.5, 0.1233], ["N", 0.0, 0.8333, 0.1233], ["N", 1.0, 0.3333, 0.1233], ["Ga", 0.1667, 0.6667, 0.1647], ["Ga", 0.3333, 1.0, 0.1647], ["Ga", 0.1667, 0.1667, 0.1647], ["Ga", 0.3333, 0.5, 0.1647], ["Ga", 0.5, 0.8333, 0.1647], ["Ga", 0.5, 0.3333, 0.1647], ["Ga", 0.6667, 0.6667, 0.1647], ["Ga", 0.8333, 1.0, 0.1647], ["Ga", 0.6667, 0.1667, 0.1647], ["Ga", 0.8333, 0.5, 0.1647], ["Ga", 0.0, 0.8333, 0.1647], ["Ga", 1.0, 0.3333, 0.1647], ["N", 0.0, 0.5, 0.1782], ["N", 0.1667, 0.8333, 0.1782], ["N", 0.0, 0.0, 0.1782], ["N", 0.1667, 0.3333, 0.1782], ["N", 0.3333, 0.6667, 0.1782], ["N", 0.3333, 0.1667, 0.1782], ["N", 0.5, 0.5, 0.1782], ["N", 0.6667, 0.8333, 0.1782], ["N", 0.5, 0.0, 0.1782], ["N", 0.6667, 0.3333, 0.1782], ["N", 0.8333, 0.6667, 0.1782], ["N", 0.8333, 0.1667, 0.1782], ["Ga", 0.0, 0.5, 0.2195], ["Ga", 0.1667, 0.8333, 0.2195], ["Ga", 0.0, 0.0, 0.2195], ["Ga", 0.1667, 0.3333, 0.2195], ["Ga", 0.3333, 0.6667, 0.2195], ["Ga", 0.3333, 0.1667, 0.2195], ["Ga", 0.5, 0.5, 0.2195], ["Ga", 0.6667, 0.8333, 0.2195], ["Ga", 0.5, 0.0, 0.2195], ["Ga", 0.6667, 0.3333, 0.2195], ["Ga", 0.8333, 0.6667, 0.2195], ["Ga", 0.8333, 0.1667, 0.2195], ["N", 0.1667, 0.6667, 0.2331], ["N", 0.3333, 1.0, 0.2331], ["N", 0.1667, 0.1667, 0.2331], ["N", 0.3333, 0.5, 0.2331], ["N", 0.5, 0.8333, 0.2331], ["N", 0.5, 0.3333, 0.2331], ["N", 0.6667, 0.6667, 0.2331], ["N", 0.8333, 1.0, 0.2331], ["N", 0.6667, 0.1667, 0.2331], ["N", 0.8333, 0.5, 0.2331], ["N", 0.0, 0.8333, 0.2331], ["N", 1.0, 0.3333, 0.2331], ["H", 0.3333, 1.0, 0.2546], ["H", 0.1667, 0.1667, 0.2546], ["H", 0.3333, 0.5, 0.2546], ["H", 0.5, 0.8333, 0.2546], ["H", 0.6667, 0.6667, 0.2546], ["H", 0.6667, 0.1667, 0.2546], ["H", 0.8333, 0.5, 0.2546], ["H", 0.0, 0.8333, 0.2546], ["H", 1.0, 0.3333, 0.2546], ["P", 0.605, 0.5303, 0.9434], ["P", 0.185, 0.0423, 0.8578], ["O", 0.1707, 0.109, 0.8297], ["O", 0.1825, 0.8807, 0.6314], ["O", 0.6115, 0.4599, 0.8362], ["O", 0.8671, 0.167, 0.7059], ["O", 0.7845, 0.1981, 0.8729], ["O", 0.89, 0.4867, 0.725], ["O", 0.6692, 0.8462, 0.9602], ["O", 0.3177, 0.0221, 0.8549], ["P", 0.8376, 0.1125, 0.8533], ["Sc", 0.9258, 0.5837, 0.9278], ["O", 0.8406, 0.6189, 0.8637], ["Sc", 0.3646, 0.2301, 0.9224], ["O", 0.6082, 0.4616, 0.7494], ["O", 0.3637, 0.0091, 0.7058], ["Sc", 0.5425, 0.7883, 0.8655], ["O", 0.7484, 0.5825, 0.9583], ["O", 0.8099, 0.5005, 0.6718], ["O", 0.8098, 0.158, 0.9648], ["O", 0.0504, 0.2015, 0.6712], ["P", 0.3244, 0.2226, 0.7685], ["O", 0.6064, 0.8564, 0.9085], ["O", 0.6461, 0.6817, 0.8598], ["O", 0.3161, 0.6285, 0.78], ["O", 0.7056, 0.379, 0.6288], ["O", 0.6647, 0.1348, 0.7862], ["Sc", 0.4015, 0.0191, 0.6615], ["O", 0.8796, 0.187, 0.8256], ["O", 0.4227, 0.694, 0.9443], ["O", 0.5426, 0.0287, 0.9616], ["P", 0.4979, 0.6736, 0.6426], ["O", 0.936, 0.3458, 0.6642], ["O", 0.3031, 0.3285, 0.7526], ["O", 0.7142, 0.9658, 0.8468], ["O", 0.4994, 0.8614, 0.7146], ["O", 0.0143, 0.9735, 0.6325], ["P", 0.3899, 0.9892, 0.8813], ["O", 0.1938, 0.023, 0.6713], ["O", 0.3411, 0.1189, 0.7499], ["O", 0.4309, 0.1044, 0.9023], ["Sc", 0.2844, 0.4893, 0.7367], ["O", 0.696, 0.1587, 0.9207], ["O", 0.8881, 0.1569, 0.6296], ["O", 0.9335, 0.9919, 0.8037], ["O", 0.088, 0.8855, 0.8036], ["Sc", 0.4522, 0.9939, 0.7375], ["O", 0.2914, 0.8286, 0.7632], ["O", 0.2018, 0.4835, 0.971], ["P", 0.2088, 0.6914, 0.8869], ["O", 0.1403, 0.6814, 0.8059], ["O", 0.8078, 0.6351, 0.6284], ["O", 0.5093, 0.0054, 0.6311], ["Sc", 0.1825, 0.007, 0.7162], ["O", 0.9729, 0.5405, 0.6288], ["O", 0.9603, 0.2727, 0.9133], ["O", 0.1146, 0.3436, 0.7164], ["O", 0.0491, 0.0895, 0.7162], ["Sc", 0.7813, 0.2891, 0.6946], ["P", 0.0589, 0.9129, 0.9443], ["P", 0.8285, 0.2679, 0.9027], ["O", 0.2455, 0.3436, 0.9188], ["O", 0.9487, 0.105, 0.8706], ["P", 0.0174, 0.1977, 0.7049], ["O", 0.4906, 0.5003, 0.965], ["O", 0.1211, 0.6678, 0.8614], ["O", 0.0939, 0.5705, 0.758], ["P", 0.5869, 0.5271, 0.7226], ["O", 0.9563, 0.9323, 0.9636], ["O", 0.6159, 0.6552, 0.9252], ["Sc", 0.0765, 0.1755, 0.9043], ["O", 0.8571, 0.5314, 0.7778], ["O", 0.2695, 0.852, 0.8964], ["O", 0.3622, 0.1984, 0.961], ["O", 0.9793, 0.7873, 0.9252], ["O", 0.0607, 0.8997, 0.8616], ["O", 0.491, 0.9543, 0.8686], ["P", 0.5764, 0.7716, 0.9348], ["P", 0.7185, 0.608, 0.8459], ["O", 0.3662, 0.6611, 0.6294], ["O", 0.402, 0.2035, 0.6349], ["Sc", 0.0026, 0.7236, 0.8334], ["P", 0.7567, 0.1783, 0.76], ["P", 0.4659, 0.6906, 0.7988], ["O", 0.5653, 0.4125, 0.9232], ["O", 0.5014, 0.5356, 0.6351], ["P", 0.2099, 0.6931, 0.7784], ["O", 0.2231, 0.1566, 0.8795], ["O", 0.5957, 0.2108, 0.6769], ["P", 0.0784, 0.0158, 0.8031], ["O", 0.1655, 0.8947, 0.9623], ["O", 0.1629, 0.1213, 0.7795], ["O", 0.6702, 0.1781, 0.7345], ["O", 0.1311, 0.3649, 0.6312], ["O", 0.6327, 0.7979, 0.6312], ["O", 0.4301, 0.2827, 0.7921], ["O", 0.5265, 0.4198, 0.6981], ["Sc", 0.9134, 0.6781, 0.7038], ["O", 0.4846, 0.5793, 0.7288], ["O", 0.9841, 0.7872, 0.6672], ["O", 0.7972, 0.6797, 0.8176], ["Sc", 0.5472, 0.344, 0.6611], ["P", 0.0878, 0.9146, 0.6509], ["Sc", 0.7565, 0.0071, 0.799], ["P", 0.8344, 0.5204, 0.6398], ["Sc", 0.6174, 0.4807, 0.7922], ["O", 0.2854, 0.6258, 0.708], ["P", 0.9993, 0.2715, 0.6488], ["O", 0.6814, 0.2931, 0.9627], ["O", 0.3458, 0.8129, 0.6715], ["O", 0.0571, 0.819, 0.7257], ["Sc", 0.2457, 0.517, 0.9297], ["O", 0.3289, 0.6593, 0.8859], ["O", 0.5718, 0.8329, 0.7872], ["P", 0.6799, 0.1592, 0.9537], ["O", 0.8329, 0.4045, 0.9036], ["O", 0.4291, 0.7032, 0.829], ["O", 0.4902, 0.6926, 0.6751], ["O", 0.8215, 0.0854, 0.7597], ["P", 0.9241, 0.4862, 0.7563], ["O", 0.7282, 0.6506, 0.7136], ["O", 0.8917, 0.3323, 0.7626], ["O", 0.1238, 0.6068, 0.9131], ["P", 0.3999, 0.754, 0.6934], ["O", 0.504, 0.5799, 0.7931], ["O", 0.1319, 0.0491, 0.9269], ["O", 0.9817, 0.5556, 0.963]]}, "definitions": "The barrier for holes is the channel's valence edge less the insulator's, and that for electrons is the insulator's conduction edge less the channel's. By our own rule, the glass's valence edge passes over one filled level for every 20 anions, which in oxides usually puts it 0.2 to 0.7 eV under the highest, and with nitrogen can put it further. Its conduction edge passes over up to as many empty levels that are spread over fewer than ten atoms.", "run_times": ["r²SCAN and HSE06 on the channel's crystal (4 atoms): 11 s on 16 vCPUs (Intel Xeon).", "melt, quench and vibrations of the glass with PET-MAD, 6 runs (112 atoms): 1,567 to 2,233 s each on 4 vCPUs (AMD EPYC, Intel Xeon).", "r²SCAN relaxation of the glass in the DFT code, 6 runs (112 atoms): 344 to 1,344 s each on 16 vCPUs (Intel Xeon).", "levels of the glass in the DFT code, once with HSE06 and twice with dielectric-dependent PBE0, 6 runs (112 atoms): 433 to 582 s each on 16 vCPUs (Intel Xeon).", "melt and quench of the insulator on the channel with PET-MAD, 10 runs (295 atoms): 1,444 to 1,833 s each on 16 vCPUs (AMD EPYC).", "r²SCAN relaxation of the stack in the DFT code, 10 runs (385 atoms): 438 to 1,100 s each on 16 vCPUs (Intel Xeon)."]}